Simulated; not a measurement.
{"formula": "Hf2Cu2Sn", "space_group": "Cmmm", "property": "plasma frequency and Fermi velocity", "method": {"name": "r²SCAN", "program": "The DFT code and BoltzTraP2 26.3.1", "known_error": "In our tests on 28 metals, its plasma frequencies missed the measured ones by 13% in the median and were mostly too high, most of all in the magnets Fe and FeSn, at 1.7 and 2.6 times the measured."}, "notes": ["BoltzTraP2 interpolated the bands from 399 irreducible k-points. The sums over the Fermi surface are at 300 K, without spin–orbit coupling. The plasma frequency is Drude's, unscreened. All electrons are taken to have one mean free path λ, which isn't calculated. Correlations that make electrons heavier are left out."], "values": {"plasma_frequency_eV": 4.16, "rms_fermi_velocity_1e5_m_per_s": 4.0, "resistivity_times_mean_free_path_1e-16_ohm_m2": 12.6, "lowest_plasma_frequency_eV": 3.58, "highest_plasma_frequency_eV": 5.11, "resistivity_times_mean_free_path_along_best_axis_1e-16_ohm_m2": 8.45, "resistivity_times_mean_free_path_along_worst_axis_1e-16_ohm_m2": 17.3}, "structure": {"cell": {"a": 4.179, "b": 13.043, "c": 3.217}, "sites": [["Hf", "4i", 0, 0.1315, 0], ["Cu", "4j", 0, 0.2998, 0.5], ["Sn", "2c", 0.5, 0, 0.5]], "relaxed_in": "r²SCAN", "starting_structure": "a calculated one from the Alexandria database"}, "ground_state": {"method": "r²SCAN", "program": "dft", "energy_above_hull_meV_per_atom": 52, "magnetic_order": "none"}, "notes_on_the_results": {"notes": ["The plasma frequency is 5.11 eV along c, 3.60 along b and 3.58 along a, with a root mean square of 4.16. On their own k-mesh, these sums have 0.72 states per eV and atom at the Fermi level.", "The resistivity times λ is 8.45 × 10⁻¹⁶ Ω m² along c, 16.2 along b and 17.3 along a, with a harmonic mean of 12.6.", "The remaining notes are on the crystal's structure and ground state.", "The crystal lies 52 meV per atom above another structure of this formula, one from Alexandria in space group P4/mbm."]}, "run_times": {"this_property": ["r²SCAN single point with band energies, 3 runs (5 atoms, 480 k-points): from 22 s (bands at 320 k-points) to 37 s (bands at 399 k-points) on 4 vCPUs, summing to 88 s.", "BoltzTraP2, band interpolation and Boltzmann transport, 2 runs (5 atoms, 4 bands): 5 s (156 irreducible k-points) and 6 s (399 irreducible k-points) on 4 vCPUs (AMD EPYC).", "Together these used 6.6 vCPU-minutes."]}}